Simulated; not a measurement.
{"case": "F as an interstitial at the interface of In₀.₅Ga₀.₅P on GaAs(001)", "method": "The results below are calculated by density functional theory, and not measured. Each follows the name of its functional. The learned potential PET-MAD relaxed 125 starting structures. From its lowest, the roomiest holes, forms found in other regions and displacements of the best, r²SCAN in our DFT code (PAW, 500 eV, Gaussian smearing of 0.1 eV) relaxed 36 to 0.02 eV/Å on a shifted 3×3 k-mesh, and gave the listed sites' values on 7×7. The cell keeps the clean superlattice's size. HSE06, also in our DFT code, ran on the whole cell at r²SCAN's structures. Its value is its difference from r²SCAN on 2×2, added to r²SCAN's. Taking that on 2×2 with another shift instead moves the energies and shifts that are given by up to 0.03 eV. For 2 of HSE06's sites our DFT code warned that a state with a gap or unpaired electrons might lie lower, which wasn't pursued. Band edges are the bulk crystal's in the same functional, placed in the cell by the potential at its atoms. For the lower density, only each region's lowest site, and any undistorted rival of a distorted one, were relaxed again by r²SCAN in a wider cell, with spin where they had it and values on 4×4. The meshes leave a change of under about 0.03 eV between the densities unresolved. A site has spin only where a moment is given. Nothing has spin–orbit coupling.", "check_against_measurements": "Eight partition energies, of B, P and As between Si or Ge and SiGe and of Be and Zn at junctions on GaAs and InP, were compared with values worked out from measured concentrations, after scaling to the measured alloy where that differed. r²SCAN had the preferred side right in all eight and missed them by 0.05 eV (root mean square), and HSE06 by 0.07 eV, against 0.12 eV for guessing no preference. Arsenic was tested only against Ge, and the values on Si are means over two ordered alloys, of which that with 25% Ge gave P no preference. No measurement tested the segregation energies to the interface itself, the shifts, the offsets, any interstitial, any other dopant or host, or any other sort of junction.", "numerical_checks": "In 13 cases at such junctions, r²SCAN single points in VASP came within 0.02 eV of our DFT code's for one segregation energy each and any shift, and a finer k-mesh moved those by up to 0.02 eV. A longer search found no lower site for that energy. In eight more, with Li, Na, Cu, Br, Tl, Pb, Sc and Cd, r²SCAN in VASP came within 0.03 eV.", "limits": "This is one ordered interface at 0 K, with one dopant atom in each cell. It has no steps, dislocations, vacancies, clusters or second phases, which can dominate a real sample, and nothing tests whether so much of the dopant would dissolve.", "interface": "Calculated figures here are r²SCAN's, unless another method is named. The cell is a coherent (001) superlattice of 30 Å of GaAs and 27 Å of In₀.₅Ga₀.₅P, in the zinc-blende structure, at r²SCAN's lattice constant of GaAs (a = 5.667 Å). The In₀.₅Ga₀.₅P is compressed by 0.2% in the plane. The In₀.₅Ga₀.₅P is an ordered stand-in for the random alloy, in which every P has two In and two Ga neighbours. Its cations have the CuAu order, along an axis in the interface's plane. At both interfaces the GaAs ends in As, which bonds to In and Ga. The atoms and the period were relaxed in r²SCAN from the ideal lattice's sites. No intermixed or stepped interface was tried, and there are no dislocations.", "definitions": "The segregation energy is that of the cell with F on the lowest site found at the interface, less that with it on the lowest found in one side's interior, both as an interstitial. It is negative where the dopant prefers the interface, which reaches from about 2.9 Å under the boundary to 2.9 Å over it. The boundary is the height at which GaAs, below, meets In₀.₅Ga₀.₅P. The energies in sites count from that lowest site at the interface. Every cell is neutral and has one dopant, so in an interior too the dopants form a sheet. Its carriers can pass to the other side, 1 to 2 nm away, so that reference isn't a bulk crystal's at a set Fermi level. The shift is the rise that the dopant gives to the bands of In₀.₅Ga₀.₅P against those of GaAs, from the electrostatic potential at each side's deep atoms, followed along its slope to the boundary. Only one of the cell's two interfaces is doped. An offset is the edge of In₀.₅Ga₀.₅P less that of GaAs. It wasn't tried in place of As, Ga, In or P, where it may lie lower.", "dopant_density_in_1e14_per_cm2": 1.56, "segregation_energy_eV": {"from the interior of GaAs": {"r2SCAN": -0.3, "HSE06": -0.25}, "from the interior of In₀.₅Ga₀.₅P": {"r2SCAN": -0.24, "HSE06": -0.27}}, "band_offset_shift_eV": {"r2SCAN": null, "HSE06": null}, "lowest_site_at_the_interface": {"relaxed_in": "r2SCAN", "place": "the interface", "sort": "as an interstitial", "height_over_the_boundary_A": 2.0, "neighbours": "1 Ga at 2.07 Å and 2 In at 2.35 to 2.38 Å"}, "partition_energy_eV": {"inside In₀.₅Ga₀.₅P less inside GaAs": {"r2SCAN": -0.07, "HSE06": 0.02}}, "band_offsets_eV": {"r2SCAN": {"clean": {"valence": -0.23, "conduction": 0.2}}, "HSE06": {"clean": {"valence": -0.27, "conduction": 0.16}}}, "at_a_lower_density_in_r2SCAN": {"dopant_density_in_1e14_per_cm2": 0.78, "segregation_energy_eV": {"from the interior of GaAs": -0.27, "from the interior of In₀.₅Ga₀.₅P": -0.19}, "band_offset_shift_eV": null, "neighbours_at_the_interface": "1 Ga at 2.11 Å and 2 In at 2.33 to 2.36 Å"}, "sites": [{"relaxed_in": "r2SCAN", "place": "the interior of GaAs", "sort": "as an interstitial", "height_over_the_boundary_A": -14.9, "neighbours": "4 Ga at 2.17 to 2.48 Å", "counts_as_the_interface": false, "energy_eV": {"r2SCAN": 0.3, "HSE06": 0.25}}, {"relaxed_in": "r2SCAN", "place": "the interface", "sort": "as an interstitial", "height_over_the_boundary_A": -3.6, "neighbours": "4 Ga at 2.12 to 2.52 Å", "counts_as_the_interface": true, "energy_eV": {"r2SCAN": 0.28}, "band_offset_shift_eV": {"r2SCAN": null}}, {"relaxed_in": "r2SCAN", "place": "the interface", "sort": "as an interstitial", "height_over_the_boundary_A": -0.7, "neighbours": "1 Ga at 2.08 Å and 1 In at 2.36 Å", "counts_as_the_interface": true, "energy_eV": {"r2SCAN": 0.25}, "band_offset_shift_eV": {"r2SCAN": null}}, {"relaxed_in": "r2SCAN", "place": "the interface", "sort": "as an interstitial", "height_over_the_boundary_A": 2.0, "neighbours": "1 Ga at 2.07 Å and 2 In at 2.35 to 2.38 Å", "counts_as_the_interface": true, "energy_eV": {"r2SCAN": 0.0, "HSE06": 0.0}, "band_offset_shift_eV": {"r2SCAN": null, "HSE06": null}}, {"relaxed_in": "r2SCAN", "place": "the interface", "sort": "as an interstitial", "height_over_the_boundary_A": 3.6, "neighbours": "1 In at 2.30 Å", "counts_as_the_interface": true, "energy_eV": {"r2SCAN": 0.77}, "band_offset_shift_eV": {"r2SCAN": null}}, {"relaxed_in": "r2SCAN", "place": "the interior of In₀.₅Ga₀.₅P", "sort": "as an interstitial", "height_over_the_boundary_A": 10.7, "neighbours": "2 Ga at 2.31 to 2.44 Å and 2 In at 2.34 to 2.35 Å", "counts_as_the_interface": false, "energy_eV": {"r2SCAN": 0.24, "HSE06": 0.27}}, {"relaxed_in": "r2SCAN", "place": "the interior of In₀.₅Ga₀.₅P", "sort": "as an interstitial", "height_over_the_boundary_A": 13.6, "neighbours": "2 In at 2.34 Å and 2 Ga at 2.34 to 2.41 Å", "counts_as_the_interface": false, "energy_eV": {"r2SCAN": 0.24}}], "change_in_an_electrons_potential_energy": {"about": "In r²SCAN, with the dopant on that lowest site: the median over the other atoms in slices of 4 Å, against the deep atoms of GaAs.", "height_over_the_boundary_A": [-29, -26, -22, -18, -13, -10, -6, -2, 2, 6, 10, 14, 18, 22, 26], "eV": [0.03, 0.02, 0.0, -0.01, 0.0, 0.02, 0.06, 0.22, 0.49, 0.38, 0.29, 0.22, 0.15, 0.1, 0.06]}, "why_null": ["For r²SCAN's shift, HSE06's shift, the lower density's shift and a shift in sites: the doped cell has a partly filled band or bent bands, so that the shift depends on where it's read."], "structures": {"about": "Cartesian positions in Å, both relaxed in r²SCAN. The doped one has the lowest site at the interface, and began with the dopant in a hole of the clean one. Atoms count from 1.", "cell": [[8.0147, 0.0, 0.0], [0.0, 8.0147, 0.0], [0.0, 0.0, 56.9266]], "boundary_z": 29.83, "clean": ["As 4.111 2.027 0.758", "As 0.104 6.034 0.758", "As 3.902 5.989 0.758", "As -0.105 1.981 0.758", "Ga 0.000 0.000 2.186", "Ga 4.007 4.008 2.186", "Ga 4.007 0.001 2.144", "Ga -0.001 4.008 2.144", "As 2.012 0.024 3.584", "As 6.020 4.031 3.584", "As 6.001 -0.023 3.584", "As 1.994 3.984 3.584", "Ga 2.003 2.004 5.021", "Ga 6.010 6.011 5.021", "Ga 2.003 6.011 4.979", "Ga 6.011 2.004 4.979", "As 4.016 2.007 6.417", "As 0.009 6.014 6.417", "As 3.998 6.009 6.417", "As -0.009 2.001 6.417", "Ga 0.000 0.000 7.835", "Ga 4.007 4.008 7.836", "Ga 4.007 0.000 7.831", "Ga -0.001 4.008 7.831", "As 2.004 0.003 9.249", "As 6.011 4.010 9.250", "As 6.010 -0.002 9.250", "As 2.002 4.005 9.250", "Ga 2.003 2.004 10.668", "Ga 6.010 6.011 10.668", "Ga 2.003 6.011 10.664", "Ga 6.011 2.004 10.664", "As 4.008 2.004 12.082", "As 0.001 6.011 12.082", "As 4.006 6.011 12.082", "As -0.001 2.004 12.082", "Ga 0.000 0.000 13.499", "Ga 4.007 4.007 13.499", "Ga 4.007 0.000 13.499", "Ga 0.000 4.007 13.499", "As 2.003 0.000 14.915", "As 6.010 4.007 14.915", "As 6.011 0.000 14.915", "As 2.004 4.007 14.915", "Ga 2.004 2.003 16.332", "Ga 6.011 6.011 16.332", "Ga 2.003 6.011 16.332", "Ga 6.011 2.004 16.332", "As 4.007 2.002 17.748", "As 0.000 6.009 17.748", "As 4.007 6.012 17.748", "As 0.000 2.004 17.748", "Ga 0.000 -0.001 19.162", "Ga 4.007 4.007 19.162", "Ga 4.007 0.000 19.167", "Ga 0.000 4.007 19.167", "As 2.001 -0.002 20.581", "As 6.008 4.006 20.581", "As 6.013 0.000 20.581", "As 2.006 4.008 20.581", "Ga 2.003 2.003 21.995", "Ga 6.011 6.011 21.995", "Ga 2.003 6.010 21.999", "Ga 6.010 2.003 22.000", "As 4.004 1.994 23.413", "As -0.003 6.001 23.413", "As 4.009 6.020 23.413", "As 0.002 2.012 23.414", "Ga -0.001 -0.001 24.809", "Ga 4.007 4.007 24.809", "Ga 4.006 0.000 24.851", "Ga -0.001 4.007 24.851", "As 1.979 -0.009 26.246", "As 5.987 3.998 26.246", "As 6.033 0.009 26.246", "As 2.026 4.016 26.246", "Ga 2.003 2.004 27.644", "Ga 6.010 6.011 27.644", "Ga 2.002 6.011 27.686", "Ga 6.010 2.003 27.686", "As 3.983 1.899 29.072", "As -0.024 5.906 29.072", "As 4.029 6.116 29.072", "As 0.022 2.108 29.071", "In -0.001 0.000 30.570", "In 4.006 4.007 30.571", "Ga 4.006 0.000 30.624", "Ga -0.001 4.007 30.624", "P 2.076 -0.110 32.015", "P 6.084 3.898 32.015", "P 5.936 0.110 32.015", "P 1.929 4.117 32.015", "In 2.003 2.004 33.413", "In 6.010 6.012 33.413", "Ga 2.002 6.011 33.458", "Ga 6.010 2.004 33.458", "P 4.082 1.916 34.856", "P 0.075 5.923 34.856", "P 3.931 6.100 34.856", "P -0.077 2.092 34.856", "In -0.001 0.000 36.274", "In 4.006 4.008 36.274", "Ga 4.006 0.000 36.279", "Ga -0.001 4.008 36.279", "P 2.088 -0.088 37.697", "P 6.095 3.919 37.697", "P 5.925 0.089 37.697", "P 1.918 4.096 37.697", "In 2.003 2.004 39.115", "In 6.010 6.011 39.115", "Ga 2.003 6.011 39.119", "Ga 6.010 2.004 39.119", "P 4.091 1.918 40.537", "P 0.084 5.926 40.537", "P 3.922 6.097 40.537", "P -0.086 2.090 40.537", "In -0.001 0.001 41.958", "In 4.007 4.008 41.958", "Ga 4.007 0.000 41.958", "Ga 0.000 4.008 41.958", "P 2.089 -0.085 43.378", "P 6.097 3.922 43.378", "P 5.924 0.086 43.378", "P 1.917 4.094 43.378", "In 2.003 2.004 44.798", "In 6.010 6.011 44.799", "Ga 2.003 6.012 44.799", "Ga 6.010 2.004 44.798", "P 4.093 1.919 46.219", "P 0.085 5.927 46.219", "P 3.921 6.096 46.219", "P -0.087 2.089 46.219", "In 0.000 0.001 47.642", "In 4.007 4.008 47.642", "Ga 4.007 0.000 47.637", "Ga 0.000 4.008 47.637", "P 2.092 -0.084 49.060", "P 6.099 3.923 49.060", "P 5.922 0.085 49.060", "P 1.915 4.093 49.060", "In 2.003 2.004 50.482", "In 6.010 6.011 50.482", "Ga 2.003 6.012 50.477", "Ga 6.010 2.004 50.477", "P 4.095 1.928 51.900", "P 0.088 5.936 51.900", "P 3.918 6.087 51.900", "P -0.089 2.080 51.900", "In -0.001 0.000 53.343", "In 4.007 4.008 53.343", "Ga 4.007 0.000 53.299", "Ga 0.000 4.008 53.299", "P 2.113 -0.073 54.741", "P 6.120 3.934 54.742", "P 5.901 0.074 54.741", "P 1.894 4.081 54.742", "In 2.003 2.004 56.186", "In 6.010 6.012 56.186", "Ga 2.003 6.011 56.133", "Ga 6.010 2.004 56.133"], "doped": ["As 4.102 2.026 0.748", "As 0.094 6.034 0.748", "As 3.892 5.987 0.748", "As -0.115 1.980 0.748", "Ga -0.010 0.000 2.173", "Ga 3.997 4.007 2.173", "Ga 3.997 0.000 2.130", "Ga -0.010 4.007 2.130", "As 2.003 0.025 3.571", "As 6.011 4.032 3.571", "As 5.992 -0.022 3.571", "As 1.984 3.985 3.571", "Ga 1.994 2.005 5.006", "Ga 6.001 6.012 5.006", "Ga 1.994 6.012 4.963", "Ga 6.001 2.005 4.963", "As 4.007 2.009 6.401", "As 0.000 6.016 6.401", "As 3.988 6.011 6.401", "As -0.019 2.003 6.401", "Ga -0.010 0.003 7.817", "Ga 3.998 4.010 7.817", "Ga 3.998 0.003 7.813", "Ga -0.010 4.010 7.813", "As 1.995 0.006 9.232", "As 6.003 4.014 9.232", "As 6.000 0.001 9.232", "As 1.993 4.008 9.232", "Ga 1.994 2.008 10.648", "Ga 6.001 6.015 10.648", "Ga 1.994 6.015 10.643", "Ga 6.001 2.008 10.644", "As 3.999 2.008 12.063", "As -0.009 6.016 12.062", "As 3.997 6.015 12.063", "As -0.011 2.008 12.063", "Ga -0.010 0.004 13.477", "Ga 3.997 4.012 13.477", "Ga 3.997 0.005 13.477", "Ga -0.010 4.013 13.477", "As 1.993 0.005 14.894", "As 6.001 4.013 14.894", "As 6.001 0.005 14.894", "As 1.994 4.013 14.894", "Ga 1.993 2.009 16.308", "Ga 6.000 6.017 16.310", "Ga 1.993 6.017 16.310", "Ga 6.001 2.009 16.308", "As 3.997 2.008 17.722", "As -0.011 6.016 17.725", "As 3.997 6.018 17.726", "As -0.010 2.010 17.725", "Ga -0.011 0.006 19.139", "Ga 3.997 4.011 19.138", "Ga 3.997 0.008 19.143", "Ga -0.011 4.013 19.144", "As 1.991 0.007 20.554", "As 5.997 4.011 20.554", "As 6.002 0.009 20.555", "As 1.996 4.012 20.553", "Ga 1.989 2.011 21.974", "Ga 5.995 6.017 21.967", "Ga 1.999 6.017 21.970", "Ga 6.001 2.011 21.978", "As 3.992 2.000 23.383", "As -0.012 6.007 23.367", "As 3.999 6.026 23.385", "As -0.010 2.020 23.392", "Ga -0.011 -0.007 24.777", "Ga 3.995 4.010 24.787", "Ga 3.995 0.009 24.830", "Ga -0.012 4.029 24.823", "As 1.964 -0.015 26.208", "As 5.979 4.018 26.209", "As 6.027 0.001 26.206", "As 2.012 4.033 26.210", "Ga 1.985 2.010 27.602", "Ga 5.941 6.019 27.652", "Ga 2.028 6.018 27.691", "Ga 6.027 2.010 27.634", "As 3.992 1.909 28.950", "As -0.043 5.903 29.003", "As 4.003 6.183 29.117", "As 0.018 2.116 29.057", "In -0.014 -0.028 30.541", "In 3.976 3.969 30.613", "Ga 3.978 0.209 30.809", "Ga -0.020 4.052 30.619", "P 1.982 -0.176 32.050", "P 6.099 3.922 32.001", "P 5.993 0.061 32.043", "P 1.864 4.157 32.014", "In 2.028 1.999 33.374", "In 6.013 5.986 33.445", "Ga 1.935 5.986 33.495", "Ga 5.984 1.999 33.443", "P 4.069 1.895 34.894", "P 0.045 5.911 34.924", "P 3.904 6.085 34.860", "P -0.082 2.105 34.851", "In -0.014 0.028 36.276", "In 3.993 3.993 36.285", "Ga 3.995 -0.013 36.296", "Ga -0.017 3.978 36.305", "P 2.071 -0.102 37.711", "P 6.077 3.906 37.721", "P 5.916 0.076 37.715", "P 1.907 4.084 37.718", "In 1.993 1.990 39.123", "In 6.003 6.001 39.125", "Ga 1.987 6.000 39.128", "Ga 5.992 1.990 39.131", "P 4.077 1.905 40.554", "P 0.073 5.913 40.554", "P 3.910 6.089 40.547", "P -0.098 2.079 40.548", "In -0.014 -0.009 41.964", "In 3.993 3.999 41.962", "Ga 3.993 -0.012 41.967", "Ga -0.013 3.995 41.965", "P 2.075 -0.097 43.388", "P 6.083 3.911 43.386", "P 5.912 0.077 43.387", "P 1.905 4.084 43.387", "In 1.991 1.994 44.801", "In 5.998 6.001 44.801", "Ga 1.990 6.001 44.802", "Ga 5.997 1.995 44.802", "P 4.080 1.910 46.224", "P 0.072 5.917 46.224", "P 3.909 6.088 46.223", "P -0.099 2.081 46.223", "In -0.013 -0.008 47.640", "In 3.994 4.000 47.641", "Ga 3.995 -0.008 47.637", "Ga -0.013 3.999 47.637", "P 2.079 -0.091 49.060", "P 6.086 3.916 49.060", "P 5.910 0.079 49.060", "P 1.903 4.086 49.060", "In 1.991 1.997 50.477", "In 5.999 6.005 50.477", "Ga 1.991 6.005 50.473", "Ga 5.999 1.998 50.473", "P 4.083 1.923 51.897", "P 0.076 5.931 51.897", "P 3.907 6.082 51.897", "P -0.100 2.075 51.897", "In -0.012 -0.004 53.335", "In 3.996 4.003 53.335", "Ga 3.996 -0.004 53.290", "Ga -0.012 4.003 53.290", "P 2.102 -0.076 54.734", "P 6.109 3.931 54.734", "P 5.890 0.071 54.734", "P 1.883 4.079 54.734", "In 1.993 2.001 56.175", "In 6.000 6.009 56.175", "Ga 1.993 6.009 56.121", "Ga 6.000 2.002 56.121", "F 3.872 1.988 31.867"]}, "run_times": ["r²SCAN relaxation in our DFT code, 31 runs (160 to 161 atoms): 186 to 1,297 s each on 16 vCPUs (AMD EPYC, Intel Xeon).", "search of the dopant's sites with the learned potential PET-MAD (160 atoms): 229 s on 16 vCPUs (Intel Xeon).", "r²SCAN relaxation in our DFT code, 10 runs (161 to 321 atoms): 185 to 1,322 s each on 32 vCPUs (AMD EPYC).", "r²SCAN single point in our DFT code, 14 runs (160 to 161 atoms): 170 to 475 s each on 32 vCPUs (AMD EPYC).", "HSE06 single point in our DFT code, 8 runs (160 to 161 atoms): 162 to 206 s each on 32 vCPUs (AMD EPYC).", "r²SCAN single point in our DFT code, 8 runs (160 to 161 atoms): 75 to 123 s each on 16 vCPUs (AMD EPYC).", "r²SCAN single point in our DFT code, 4 runs (320 to 321 atoms): 402 to 650 s each on 60 vCPUs (AMD EPYC, Intel Xeon).", "r²SCAN band edges of a bulk crystal in our DFT code, 4 runs (2 to 8 atoms): 2 to 15 s each on 16 vCPUs (AMD EPYC).", "HSE06 band edges of a bulk crystal in our DFT code, 2 runs (2 to 8 atoms): 8 to 30 s each on 16 vCPUs (AMD EPYC)."]}